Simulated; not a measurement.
{"formula": "TiMn2Ga4", "space_group": "I4/mmm", "property": "orbital make-up of the electronic states", "method": {"name": "r²SCAN, with Löwdin's projections of the states", "program": "our DFT code", "known_error": "In our tests on 61 crystals, our DFT code and VASP agreed within 0.05 eV on a centre and 1 point on a share nine times in ten, but another choice of orbitals often changes a share by 10 to 60% of itself, and typically moves a centre by 0.1 eV, or by 0.3 for an early metal's d and 0.7 for a metal's p."}, "notes": ["Our DFT code projects the states on free atoms' orbitals, made orthogonal by Löwdin's method, and our own script averages over energy, so counts and shares are approximate.", "A shell's centre is the mean energy of the middle 80% of its filled states, over all its element's atoms, and its marks are the means around their 10% and 90% points. Its count includes its share of the bonds, so a formally empty shell has one too.", "Energies are from the Fermi level, and states are counted down to −12 eV, or −17 for Ti 3d, Ga 4s and Ga 4p. A shell may have gaps between its marks, so its centre is a mean and needn't be a level. Weight in a distant band can pull a mark far out, and the centre too.", "Densities of states are of both spins, and are converged to about 5%, except beside narrow peaks and in dips. Those at the Fermi level are averaged over about 0.1 eV, so beside a steep edge they take in its tail.", "The rest of the states lies in shells that aren't named, such as most elements' outer s, or in no orbital, as between the atoms. Most metals' empty p shells aren't projected on, so their neighbours' counts and shares take in part of that weight.", "The remaining notes are on the crystal's structure and ground state.", "r²SCAN can give a metal moments that are too large, or that the real one lacks, and can choose the wrong order."], "structure": {"cell": {"a": 6.323, "c": 5.147}, "sites": [["Ti", "2a", 0, 0, 0], ["Mn", "4d", 0, 0.5, 0.25], ["Ga", "8h", 0.2993, 0.2993, 0]], "relaxed_in": "r²SCAN", "starting_structure": "a calculated one from the Alexandria database"}, "values": {"filled_shells": {"Ti 3d": {"electrons_per_atom": 3.0, "centre_eV": -1.43, "lower_mark_eV": -4.9, "upper_mark_eV": -0.3}, "Mn 3d": {"electrons_per_atom": 5.8, "centre_eV": -2.5, "lower_mark_eV": -4.5, "upper_mark_eV": -0.8}, "Ga 4s": {"electrons_per_atom": 1.1, "centre_eV": -7.41, "lower_mark_eV": -10.5, "upper_mark_eV": -2.9}, "Ga 4p": {"electrons_per_atom": 2.4, "centre_eV": -4.02, "lower_mark_eV": -8.6, "upper_mark_eV": -1.1}}, "states_at_the_fermi_level_per_eV_per_atom": 0.44, "mean_states_per_eV_per_atom_in_ranges_from_the_fermi_level": {"−1.5 to 0 eV": 0.56, "−0.3 to 0 eV": 0.47, "0 to 0.3 eV": 0.41, "0 to 1.5 eV": 0.55}, "shares_at_the_fermi_level_percent": {"Mn 3d": 45, "Ti 3d": 31, "Ga 4p": 19, "Ga 4s": 2, "the rest": 3}, "states_at_the_fermi_level_per_eV_per_atom_of_its_element": {"Ti 3d": 0.94, "Mn 3d": 0.69, "Ga 4s": 0.013, "Ga 4p": 0.15}}, "ground_state": {"method": "r²SCAN", "program": "our DFT code", "energy_above_hull_meV_per_atom": 74, "magnetic_order": "ferrimagnetic"}, "notes_on_the_results": {"notes": ["Within 1.5 eV of the Fermi level the density of states, per eV and atom and averaged over about 0.1 eV, is highest (0.81) at +1.10 eV. Within 1.5 eV of the Fermi level it is lowest (0.39) at +0.20 eV."]}, "run_times": {"this_property": ["Our DFT code, r²SCAN single point with density of states (7 atoms, 9×9×9 k-mesh, 17×17×17 k-mesh for the density of states, spin-polarised): 33 s on 16 vCPUs (AMD EPYC)."]}}